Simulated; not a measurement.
{"formula": "K2FeSe2", "space_group": "Ibam", "property": "Bader charges", "method": {"name": "r²SCAN+rVV10, with Bader's analysis of the density", "program": "our DFT code", "known_error": "In our tests on over 100 crystals, our DFT code's and VASP's mean charges of an element differed by 0.01 e in the median, and by about 0.3 e at most, in perchlorates, where our DFT code's match a calculation with all the electrons."}, "notes": ["A Bader charge is not an oxidation state: in a salt it's usually smaller, and in an alloy it also counts how the atoms share the space.", "Our own script averages the atoms' charges, and gives any maximum of the density on a bond between two like atoms of a non-metal or metalloid to those atoms.", "The remaining notes are on the crystal's structure and ground state.", "Without a U, the gap in r²SCAN+rVV10 of a compound with moments on an open d shell can be several times too narrow.", "r²SCAN+rVV10 can choose the wrong magnetic order, or give one to a crystal that really has none.", "r²SCAN puts the magnetic metals Cr, Fe and Co too low in energy beside many of their compounds, so this crystal's energy above the hull may be too high."], "structure": {"cell": {"a": 6.999, "b": 13.13, "c": 6.159}, "sites": [["K", "8j", 0.1664, 0.3542, 0], ["Fe", "4a", 0, 0, 0.25], ["Se", "8j", 0.1937, 0.1044, 0]], "relaxed_in": "r²SCAN+rVV10", "starting_structure": "a calculated one from the Open Quantum Materials Database"}, "values": {"mean_charges_e": {"K": 0.79, "Fe": 0.85, "Se": -1.22}, "mean_basin_volumes_Å3": {"K": 22.4, "Fe": 13.6, "Se": 41.6}}, "ground_state": {"method": "r²SCAN+rVV10", "program": "our DFT code", "energy_above_hull_meV_per_atom": 11, "magnetic_order": "antiferromagnetic"}, "run_times": {"this_property": ["Our DFT code, r²SCAN+rVV10 single point with Bader charges (20 atoms, 64 k-points, spin-polarised): 25 s on 16 vCPUs (AMD EPYC)."]}}